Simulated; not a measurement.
{"formula": "La2Ir4SnSb3", "space_group": "P-4m2", "property": "Mössbauer parameters", "of": {"nucleus": "121Sb"}, "method": {"name": "r²SCAN", "program": "dft", "known_error": "In our tests its isomer shifts missed 16 measured ones by 0.5 mm/s on average, and its quadrupole couplings missed 83 measured ones of various elements, three of them Sb's, by 10% in the median."}, "notes": ["The parameters are for atoms at rest. Velocities are for the γ ray of 37.13 keV. The coupling is eQVzz, for the ground level's tabulated quadrupole moment Q of −543 mb (Stone, IAEA, INDC(NDS)-0833, 2021). A site's number counts its element's sites in the structure's order.", "The isomer shift is against InSb, from the density at the nucleus by a straight line that is fitted to the measured shifts of 16 sites. In our tests that line put InSb itself at +0.47 mm/s, and not at zero. How well it ranks similar crystals hasn't been tested.", "Spin–orbit coupling is left out, which can move the gradients at and beside Ir, Sn and Sb. In our tests it moved some heavy elements' by next to nothing, and Bi's in Bi₂Se₃ by over half."], "values": {"sites": {"Sb1": {"isomer_shift_mm_per_s": 2.29, "quadrupole_coupling_mm_per_s": 3.89, "Vzz_1e21_V_per_m2": -8.88, "asymmetry": 0, "Vzz_axis": "along c"}, "Sb2": {"isomer_shift_mm_per_s": 2.57, "quadrupole_coupling_mm_per_s": 2.24, "Vzz_1e21_V_per_m2": -5.1, "asymmetry": 0.12, "Vzz_axis": "along c (towards a neighbouring Ir)"}}, "mean_isomer_shift_mm_per_s": 2.48}, "structure": {"cell": {"a": 4.475, "c": 10.852}, "sites": [["La", "2g", 0, 0.5, 0.2478], ["Ir", "1a", 0, 0, 0], ["Ir", "1b", 0.5, 0.5, 0], ["Ir", "2g", 0, 0.5, 0.6287], ["Sn", "1c", 0.5, 0.5, 0.5], ["Sb", "1d", 0, 0, 0.5], ["Sb", "2g", 0, 0.5, 0.8656]], "relaxed_in": "r²SCAN", "starting_structure": "a calculated one from the Alexandria database"}, "ground_state": {"method": "r²SCAN", "program": "dft", "energy_above_hull_meV_per_atom": 12, "magnetic_order": "none"}, "notes_on_the_results": {"notes": ["By Löwdin's projections, Sb1's valence shell holds 1.49 s and 3.33 p electrons, of which the p orbital along the axis of Vzz holds 1.20 electrons, and the two across it 1.06 each on average; Sb2's valence shell holds 1.51 s and 3.42 p electrons, of which the p orbital along the axis of Vzz holds 1.14 electrons, and the two across it 1.14 each on average. These counts move charge from anions to cations, so they compare only between sites with like neighbours, and to about 0.03 electron. In our tests an imbalance of under 0.2 electron followed the gradient poorly. In a few test crystals an s electron was worth about −19 mm/s of shift, and a p electron +1."]}, "run_times": {"this_property": ["r²SCAN single point with electric field gradients (10 atoms, 1,960 k-points): 32 s on 16 vCPUs (AMD EPYC).", "r²SCAN single point with electric field gradients (10 atoms, 784 k-points): 70 s on 4 vCPUs (AMD EPYC).", "r²SCAN single point (10 atoms, 384 k-points): 50 s on 4 vCPUs (AMD EPYC).", "Together these used 17 vCPU-minutes."]}}